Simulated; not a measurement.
{"material": "AuSn on InGaP₂(001)", "family": "metallic compounds on III–V and II–VI semiconductors", "design": {"semiconductor": "InGaP2", "face": "(001)", "contact": "AuSn"}, "name": "AuSn on InGaP₂(001)", "semiconductor": "InGaP2", "semiconductor_face": "(001)", "contact": "AuSn", "contact_structure": "relaxed from COD 1510301", "contact_space_group": "P6_3/mmc", "spin": "none, so any magnetic order is left out", "terminating_element": null, "segregated_element": null, "method": "Periodic cells of alternating semiconductor and contact, each with two interfaces and its own orientation of the contact, which takes the strain. The learned potential PET-MAD chose each cell's endings and arrangement. Our DFT code then relaxed all but the semiconductor's middle in r²SCAN (with that build's own PAW datasets, at 480 eV). That build's own runs of the bulk crystals set its energies and levels against tables of the crystals' lattices, energies of formation and HSE06 band edges. Those tables and the comparison with measurements were made beforehand, with older builds of our DFT code. A barrier joins r²SCAN's Fermi level to the bulk's HSE06 band edges through the electrostatic potential in that middle, with spin–orbit coupling in the valence edge. It and the interface energy are means of the cell's two interfaces. The interface energy is against the bulk semiconductor and the strained contact, whose strain energy is the learned potential's, at the chemical potentials given, which are in the middle of any range that is left free, and against the pure element for any added atoms. That with no reservoir has each cell at the potentials that favour it least, of those that the two crystals allow with the difference between the two mixed elements held as given. A relaxation has settled once its forces are under 0.12 eV/Å and the next step promises under 0.03 eV, or once they are under 0.35 eV/Å and two steps have gained under 0.03 eV.", "check_against_measurements": {"summary": "This method failed its comparison with measurements on such contacts. Against 47 published barriers of cleanly laid contacts on III–V crystals, nearly all pure metals and two on an antimony-covered face, it was 0.30 eV off (root mean square), and 0.19 eV too low on average. The difference between two contacts on one crystal was 0.22 eV off, which is worse than the 0.17 eV of predicting none, though the difference between two semiconductors under one metal did beat that. These compounds, the ordered alloys and interface energies are unchecked. So these values are this method's, and aren't known to be a real contact's.", "properties": {}}, "notes": ["every interface is clean and at 0 K; the search lets the outer 3 to 4 Å of each crystal mix, which for a reactive metal can take up most or all of the contact, as that may be only 11 Å thick", "the search is short and can miss the lowest arrangement, and the barriers have no image lowering or band bending", "the k-mesh is shifted to leave out the zone's centre, so states at a band's very edge aren't sampled; a negative barrier means that the Fermi level lies in the band, and its size is rough", "VASP supplied the band edges' small steps from the k-mesh to the true extrema, and the spin–orbit shift", "the two mixed elements' chemical potentials differ as the energies of formation of InP and GaP do, or as nearly as the contact allows", "InGaP₂ is an ordered crystal, which stands for the alloy with equal parts"], "caution": "Some of these results are doubtful; see the notes after them.", "electron_barrier_eV": 0.89, "hole_barrier_eV": 0.84, "hse06_band_gap_eV": 1.73, "interface_energy_J_per_m2": 0.63, "interface_energy_with_no_reservoir_J_per_m2": 0.78, "values_are": "means over the cells", "cells_without_a_result": 0, "barrier_standard_error_eV": 0.08, "barrier_standard_error_is": "from the 0.14 eV by which such a contact's cells usually scatter", "chemical_potentials_against_the_elements_eV": {"In": -0.35, "Ga": -0.64, "P": -0.35, "Au": -0.19, "Sn": -0.19}, "cells": [{"contact_face": "(10-10)", "contact_strains_percent": [0.9, -2.5], "area_angstrom2": 96.1, "formula": "Au33Ga24In24P48Sn31", "electron_barrier_eV": 0.88, "hole_barrier_eV": 0.86, "interface_energy_J_per_m2": 0.67, "rough_electron_barriers_at_the_semiconductors_upper_and_lower_faces_from_the_field_in_its_middle_eV": [0.71, 1.05], "k_mesh": [6, 2, 1], "largest_force_eV_per_angstrom": 0.096, "relaxation_settled": true, "thickest_mixed_layer_angstrom": 0.0, "contact_atoms": 64, "contact_atoms_over_3.6_angstrom_from_the_semiconductors": 48, "structure_from_the_learned_potential": {"lattice_angstrom": [[4.002, 4.002, 0.0], [-12.006, 12.006, 0.0], [3.445, 0.323, 38.646]], "species": ["Sn", "Sn", "Sn", "Sn", "Sn", "Sn", "Sn", "Sn", "Au", "Au", "Au", "Au", "Au", "Au", "Au", "Au", "In", "In", "In", "In", "In", "In", "P", "P", "P", "P", "P", "P", "Ga", "Ga", "Ga", "Ga", "Ga", "Ga", "P", "P", "P", "P", "P", "P", "In", "In", "In", "In", "In", "In", "P", "P", "P", "P", "P", "P", "Ga", "Ga", "Ga", "Ga", "Ga", "Ga", "P", "P", "P", "P", "P", "P", "In", "In", "In", "In", "In", "In", "P", "P", "P", "P", "P", "P", "Ga", "Ga", "Ga", "Ga", "Ga", "Ga", "P", "P", "P", "P", "P", "P", "In", "In", "In", "In", "In", "In", "P", "P", "P", "P", "P", "P", "Ga", "Ga", "Ga", "Ga", "Ga", "Ga", "P", "P", "P", "P", "P", "P", "Sn", "Sn", "Sn", "Sn", "Sn", "Sn", "Au", "Au", "Au", "Au", "Au", "Au", "Au", "Sn", "Au", "Au", "Sn", "Sn", "Sn", "Sn", "Sn", "Sn", "Sn", "Sn", "Au", "Au", "Au", "Au", "Au", "Au", "Au", "Au", "Sn", "Sn", "Sn", "Sn", "Sn", "Sn", "Sn", "Sn", "Au", "Au", "Au", "Au", "Au", "Au", "Au", "Au"], "cartesian_positions_angstrom": [[-6.045, 10.088, -14.632], [-3.179, 7.104, -14.27], [-9.022, 13.18, -14.2], [-0.099, 4.334, -14.178], [-6.366, 6.412, -13.222], [-5.69, 13.743, -13.102], [-0.3, 1.125, -12.789], [0.266, 7.43, -13.076], [-7.174, 9.154, -12.255], [-4.852, 10.948, -12.239], [-2.104, 7.978, -11.906], [-9.943, 12.169, -11.838], [1.398, 4.173, -11.72], [-1.371, 3.654, -11.797], [-7.23, 12.086, -11.308], [-4.798, 7.972, -11.361], [1.971, 2.142, -9.98], [-1.966, 5.837, -10.174], [-1.91, 9.82, -9.916], [-10.1, 10.255, -9.892], [-2.024, 2.014, -9.754], [-5.996, 10.007, -9.793], [-8.072, 14.071, -8.318], [-3.895, 5.954, -8.392], [0.034, 1.991, -8.295], [-3.933, 10.031, -8.335], [-8.064, 9.99, -8.337], [-0.099, 6.014, -8.352], [-7.995, 8.007, -6.995], [-8.013, 12.028, -7.047], [-3.997, 4.0, -7.029], [-3.965, 7.97, -7.069], [-0.008, 0.022, -6.971], [-0.014, 4.02, -7.029], [-6.013, 12.004, -5.723], [-9.991, 12.005, -5.704], [-1.996, 8.006, -5.718], [-5.969, 8.004, -5.732], [1.98, 4.009, -5.702], [-2.003, 3.996, -5.709], [-6.003, 10.005, -4.164], [-10.005, 10.005, -4.164], [-2.001, 6.003, -4.164], [-6.003, 6.003, -4.164], [-10.005, 14.007, -4.164], [-2.001, 2.001, -4.164], [-4.002, 10.005, -2.616], [-8.004, 10.005, -2.616], [0.0, 6.003, -2.616], [-4.002, 6.003, -2.616], [-8.004, 14.007, -2.616], [0.0, 2.001, -2.616], [-8.004, 8.004, -1.308], [-8.004, 12.006, -1.308], [-4.002, 4.002, -1.308], [-4.002, 8.004, -1.308], [0.0, 0.0, -1.308], [0.0, 4.002, -1.308], [-6.003, 12.006, -0.0], [-10.005, 12.006, -0.0], [-2.001, 8.004, -0.0], [-6.003, 8.004, -0.0], [2.001, 4.002, -0.0], [-2.001, 4.002, -0.0], [-6.003, 10.005, 1.549], [-10.005, 10.005, 1.549], [-2.001, 6.003, 1.549], [-6.003, 6.003, 1.549], [-10.005, 14.007, 1.549], [-2.001, 2.001, 1.549], [-4.002, 10.005, 3.098], [-8.004, 10.005, 3.098], [0.0, 6.003, 3.098], [-4.002, 6.003, 3.098], [-8.004, 14.007, 3.098], [0.0, 2.001, 3.098], [-8.004, 8.004, 4.406], [-8.004, 12.006, 4.406], [-4.002, 4.002, 4.406], [-4.002, 8.004, 4.406], [0.0, 0.0, 4.406], [0.0, 4.002, 4.406], [-5.997, 11.992, 5.711], [-10.007, 12.011, 5.715], [-2.009, 8.0, 5.71], [-6.003, 7.996, 5.722], [2.003, 3.999, 5.721], [-1.997, 3.991, 5.708], [-2.023, 5.994, 7.243], [-5.994, 14.002, 7.236], [-1.992, 2.002, 7.266], [-2.021, 9.992, 7.268], [1.985, 2.003, 7.27], [-5.985, 9.998, 7.269], [-4.014, 5.938, 8.807], [-0.016, 6.027, 8.784], [-8.006, 10.014, 8.806], [-7.988, 13.985, 8.794], [-0.004, 2.011, 8.85], [-4.004, 9.985, 8.856], [-3.992, 7.916, 10.099], [-0.041, 4.076, 10.1], [-7.999, 8.034, 10.115], [-0.024, 7.967, 10.16], [-7.979, 15.963, 10.094], [-7.99, 12.004, 10.118], [-5.985, 7.948, 11.408], [1.992, 4.013, 11.364], [-2.035, 7.889, 11.475], [-2.016, 4.042, 11.469], [-5.995, 12.01, 11.451], [-9.986, 12.005, 11.435], [-5.482, 9.953, 12.989], [-2.399, 9.92, 13.037], [-1.536, 1.996, 12.962], [1.491, 2.062, 12.986], [-6.009, 14.02, 13.112], [-2.11, 5.963, 13.276], [-7.765, 9.398, 14.456], [-8.256, 14.532, 14.473], [-4.326, 6.136, 14.875], [0.218, 5.851, 14.545], [-2.46, 8.293, 15.586], [-5.384, 11.583, 15.925], [-1.38, 2.8, 15.678], [-8.109, 11.997, 15.439], [-5.299, 8.765, 15.579], [1.36, 3.312, 15.594], [-2.843, 10.797, 16.7], [-5.977, 14.045, 17.007], [3.769, 4.342, 16.704], [0.165, 7.811, 16.542], [-6.177, 10.111, 18.153], [-9.046, 13.126, 18.09], [-0.125, 3.932, 17.858], [-3.285, 6.89, 17.767], [-8.61, 10.632, 19.489], [0.38, 1.572, 19.375], [-2.665, 4.432, 19.127], [-5.637, 7.456, 19.197], [-6.631, 12.659, 19.531], [2.399, 3.59, 19.183], [-0.677, 6.458, 18.912], [-3.67, 9.494, 19.296], [-4.077, 12.04, 20.53], [-7.099, 15.192, 20.751], [1.776, 5.988, 20.502], [-1.177, 8.854, 20.374], [-7.714, 11.624, 22.004], [1.422, 2.546, 21.822], [-1.579, 5.419, 21.562], [-4.675, 8.434, 21.742], [-10.054, 12.13, 23.588], [-1.176, 2.975, 22.914], [-4.089, 5.816, 22.802], [-7.134, 9.02, 23.084], [-8.12, 14.181, 23.113], [0.799, 4.986, 23.184], [-2.148, 7.864, 22.909], [-5.152, 11.033, 22.922]]}, "structure_relaxed_in_r2scan": {"lattice_angstrom": [[4.002, 4.002, 0.0], [-12.006, 12.006, 0.0], [3.487, 0.35, 38.714]], "species": ["Sn", "Sn", "Sn", "Sn", "Sn", "Sn", "Sn", "Sn", "Au", "Au", "Au", "Au", "Au", "Au", "Au", "Au", "In", "In", "In", "In", "In", "In", "P", "P", "P", "P", "P", "P", "Ga", "Ga", "Ga", "Ga", "Ga", "Ga", "P", "P", "P", "P", "P", "P", "In", "In", "In", "In", "In", "In", "P", "P", "P", "P", "P", "P", "Ga", "Ga", "Ga", "Ga", "Ga", "Ga", "P", "P", "P", "P", "P", "P", "In", "In", "In", "In", "In", "In", "P", "P", "P", "P", "P", "P", "Ga", "Ga", "Ga", "Ga", "Ga", "Ga", "P", "P", "P", "P", "P", "P", "In", "In", "In", "In", "In", "In", "P", "P", "P", "P", "P", "P", "Ga", "Ga", "Ga", "Ga", "Ga", "Ga", "P", "P", "P", "P", "P", "P", "Sn", "Sn", "Sn", "Sn", "Sn", "Sn", "Au", "Au", "Au", "Au", "Au", "Au", "Au", "Sn", "Au", "Au", "Sn", "Sn", "Sn", "Sn", "Sn", "Sn", "Sn", "Sn", "Au", "Au", "Au", "Au", "Au", "Au", "Au", "Au", "Sn", "Sn", "Sn", "Sn", "Sn", "Sn", "Sn", "Sn", "Au", "Au", "Au", "Au", "Au", "Au", "Au", "Au"], "cartesian_positions_angstrom": [[-6.065, 10.098, -14.668], [-3.177, 7.064, -14.29], [-9.062, 13.193, -14.251], [-0.072, 4.328, -14.191], [-6.381, 6.404, -13.2], [-5.692, 13.744, -13.116], [-0.375, 1.057, -12.834], [0.259, 7.681, -13.177], [-7.182, 9.157, -12.248], [-4.896, 10.962, -12.29], [-2.113, 7.962, -11.887], [-9.969, 12.177, -11.842], [1.382, 4.092, -11.633], [-1.383, 3.689, -11.831], [-7.245, 12.126, -11.322], [-4.816, 7.954, -11.374], [2.014, 2.071, -9.926], [-1.977, 5.834, -10.152], [-1.894, 9.825, -9.914], [-10.087, 10.262, -9.894], [-2.016, 2.048, -9.786], [-5.99, 10.038, -9.822], [-8.041, 14.063, -8.278], [-3.89, 5.94, -8.366], [0.028, 1.982, -8.295], [-3.936, 10.024, -8.341], [-8.044, 9.987, -8.333], [-0.082, 6.004, -8.355], [-7.987, 8.002, -6.998], [-8.004, 12.014, -7.034], [-3.996, 3.985, -7.022], [-3.969, 7.971, -7.07], [-0.008, 0.019, -6.959], [-0.011, 4.01, -7.037], [-6.003, 12.003, -5.718], [-9.991, 12.006, -5.698], [-1.997, 8.003, -5.716], [-5.969, 8.003, -5.728], [1.977, 4.008, -5.698], [-1.999, 3.996, -5.707], [-6.003, 10.005, -4.164], [-10.005, 10.005, -4.164], [-2.001, 6.003, -4.164], [-6.003, 6.003, -4.164], [-10.005, 14.007, -4.164], [-2.001, 2.001, -4.164], [-4.002, 10.005, -2.616], [-8.004, 10.005, -2.616], [0.0, 6.003, -2.616], [-4.002, 6.003, -2.616], [-8.004, 14.007, -2.616], [0.0, 2.001, -2.616], [-8.004, 8.004, -1.308], [-8.004, 12.006, -1.308], [-4.002, 4.002, -1.308], [-4.002, 8.004, -1.308], [0.0, 0.0, -1.308], [0.0, 4.002, -1.308], [-6.003, 12.006, 0.0], [-10.005, 12.006, 0.0], [-2.001, 8.004, 0.0], [-6.003, 8.004, 0.0], [2.001, 4.002, 0.0], [-2.001, 4.002, 0.0], [-6.003, 10.005, 1.549], [-10.005, 10.005, 1.549], [-2.001, 6.003, 1.549], [-6.003, 6.003, 1.549], [-10.005, 14.007, 1.549], [-2.001, 2.001, 1.549], [-4.002, 10.005, 3.098], [-8.004, 10.005, 3.098], [0.0, 6.003, 3.098], [-4.002, 6.003, 3.098], [-8.004, 14.007, 3.098], [0.0, 2.001, 3.098], [-8.004, 8.004, 4.406], [-8.004, 12.006, 4.406], [-4.002, 4.002, 4.406], [-4.002, 8.004, 4.406], [0.0, 0.0, 4.406], [0.0, 4.002, 4.406], [-5.998, 11.991, 5.714], [-10.009, 12.014, 5.715], [-2.009, 8.002, 5.714], [-6.003, 7.997, 5.722], [2.0, 4.0, 5.72], [-1.998, 3.994, 5.71], [-2.02, 5.994, 7.25], [-5.996, 14.002, 7.238], [-1.994, 2.0, 7.268], [-2.022, 9.996, 7.273], [1.977, 2.003, 7.275], [-5.98, 9.995, 7.276], [-4.015, 5.94, 8.81], [-0.015, 6.031, 8.79], [-8.006, 10.011, 8.801], [-7.996, 13.982, 8.787], [-0.014, 2.011, 8.852], [-3.999, 9.981, 8.863], [-3.979, 7.913, 10.115], [-0.048, 4.075, 10.108], [-8.0, 8.035, 10.12], [-0.031, 7.971, 10.172], [-7.995, 15.958, 10.094], [-8.001, 12.001, 10.112], [-5.983, 7.958, 11.414], [1.983, 4.001, 11.376], [-2.027, 7.886, 11.497], [-2.03, 4.055, 11.472], [-6.012, 12.014, 11.436], [-10.0, 12.009, 11.422], [-5.463, 9.969, 12.97], [-2.386, 9.935, 13.035], [-1.56, 1.999, 12.945], [1.451, 2.043, 12.987], [-6.008, 14.02, 13.075], [-2.101, 5.949, 13.311], [-7.803, 9.433, 14.42], [-8.24, 14.506, 14.438], [-4.325, 6.134, 14.922], [0.233, 5.786, 14.555], [-2.526, 8.335, 15.552], [-5.364, 11.612, 15.934], [-1.36, 2.728, 15.674], [-8.112, 11.991, 15.504], [-5.358, 8.786, 15.508], [1.383, 3.281, 15.585], [-2.817, 10.809, 16.7], [-5.996, 14.055, 17.054], [3.796, 4.263, 16.752], [0.145, 7.78, 16.502], [-6.226, 10.101, 18.118], [-9.019, 13.165, 18.068], [-0.105, 3.954, 17.796], [-3.263, 6.876, 17.746], [-8.6, 10.662, 19.511], [0.376, 1.603, 19.312], [-2.691, 4.45, 19.094], [-5.614, 7.449, 19.219], [-6.604, 12.661, 19.528], [2.416, 3.587, 19.282], [-0.676, 6.447, 18.973], [-3.692, 9.517, 19.242], [-4.066, 12.028, 20.557], [-7.05, 15.244, 20.8], [1.786, 6.013, 20.5], [-1.198, 8.851, 20.397], [-7.674, 11.632, 22.009], [1.438, 2.576, 21.813], [-1.615, 5.413, 21.562], [-4.655, 8.429, 21.746], [-10.051, 12.175, 23.48], [-1.136, 2.959, 22.97], [-4.098, 5.833, 22.827], [-7.13, 9.068, 23.102], [-8.09, 14.183, 23.16], [0.8, 5.031, 23.068], [-2.136, 7.857, 22.977], [-5.102, 11.012, 22.969]]}}, {"contact_face": "(10-11)", "contact_strains_percent": [-3.1, -6.4], "area_angstrom2": 80.1, "formula": "Au24Ga20In25P41Sn24", "electron_barrier_eV": 1.03, "hole_barrier_eV": 0.7, "interface_energy_J_per_m2": 0.55, "k_mesh": [4, 4, 1], "largest_force_eV_per_angstrom": 0.057, "relaxation_settled": true, "thickest_mixed_layer_angstrom": 0.0, "contact_atoms": 48, "contact_atoms_over_3.6_angstrom_from_the_semiconductors": 32, "structure_from_the_learned_potential": {"lattice_angstrom": [[4.002, 8.004, 0.0], [-8.004, 4.002, 0.0], [-0.943, -2.366, 38.934]], "species": ["Au", "Au", "Au", "Sn", "Sn", "Sn", "Au", "Au", "Sn", "Sn", "Sn", "Au", "In", "In", "In", "In", "In", "P", "P", "P", "P", "P", "Ga", "Ga", "Ga", "Ga", "Ga", "P", "P", "P", "P", "P", "In", "In", "In", "In", "In", "P", "P", "P", "P", "P", "Ga", "Ga", "Ga", "Ga", "Ga", "P", "P", "P", "P", "P", "In", "In", "In", "In", "In", "P", "P", "P", "P", "P", "Ga", "Ga", "Ga", "Ga", "Ga", "P", "P", "P", "P", "P", "In", "In", "In", "In", "In", "P", "P", "P", "P", "P", "Ga", "Ga", "Ga", "Ga", "Ga", "P", "P", "P", "P", "P", "In", "In", "In", "In", "In", "Au", "P", "Au", "Au", "Au", "Au", "Sn", "Sn", "Au", "Sn", "Sn", "Sn", "Sn", "Au", "Au", "Au", "Sn", "Sn", "Sn", "Au", "Au", "Au", "Sn", "Sn", "Sn", "Au", "Au", "Au", "Sn", "Sn", "Sn", "Au", "Au", "Au", "Sn", "Sn", "Sn"], "cartesian_positions_angstrom": [[0.884, 4.047, -14.071], [-3.42, 9.239, -13.947], [-3.21, 2.453, -13.85], [-4.189, 4.875, -13.062], [-4.187, 11.667, -13.0], [-0.072, 6.362, -12.981], [-6.682, 5.813, -12.434], [-2.648, 7.0, -12.34], [-1.187, 9.412, -12.211], [-1.177, 3.224, -12.153], [-5.195, 8.156, -11.96], [1.453, 8.264, -11.8], [2.023, 6.209, -10.012], [-2.004, 5.619, -10.07], [-1.972, 10.612, -9.776], [-6.046, 5.462, -9.824], [-2.022, 1.868, -9.685], [-0.015, 5.993, -8.452], [-3.972, 5.958, -8.409], [-4.018, 10.06, -8.362], [0.032, 1.997, -8.256], [-0.043, 10.042, -8.222], [-3.966, 4.045, -6.962], [-3.991, 8.002, -7.111], [-0.023, -0.005, -6.962], [0.037, 4.041, -7.04], [-0.048, 7.97, -7.044], [-5.996, 4.005, -5.693], [2.035, 4.006, -5.743], [1.956, 7.99, -5.711], [-1.952, 4.016, -5.702], [-2.029, 7.994, -5.734], [-2.001, 10.005, -4.164], [-6.003, 6.003, -4.164], [2.001, 6.003, -4.164], [-2.001, 2.001, -4.164], [-2.001, 6.003, -4.164], [0.0, 10.005, -2.616], [-4.002, 6.003, -2.616], [-4.002, 10.005, -2.616], [0.0, 2.001, -2.616], [0.0, 6.003, -2.616], [-4.002, 4.002, -1.308], [-4.002, 8.004, -1.308], [0.0, 0.0, -1.308], [0.0, 4.002, -1.308], [0.0, 8.004, -1.308], [-6.003, 4.002, -0.0], [2.001, 4.002, -0.0], [2.001, 8.004, -0.0], [-2.001, 4.002, -0.0], [-2.001, 8.004, -0.0], [-2.001, 10.005, 1.549], [-6.003, 6.003, 1.549], [2.001, 6.003, 1.549], [-2.001, 2.001, 1.549], [-2.001, 6.003, 1.549], [0.0, 10.005, 3.098], [-4.002, 6.003, 3.098], [-4.002, 10.005, 3.098], [0.0, 2.001, 3.098], [0.0, 6.003, 3.098], [-4.002, 4.002, 4.406], [-4.002, 8.004, 4.406], [0.0, 0.0, 4.406], [0.0, 4.002, 4.406], [0.0, 8.004, 4.406], [-6.006, 3.99, 5.713], [2.003, 3.994, 5.706], [2.001, 7.996, 5.713], [-2.0, 4.001, 5.705], [-1.998, 8.007, 5.71], [-2.001, 6.005, 7.255], [-1.998, 2.002, 7.259], [-6.015, 5.996, 7.261], [2.003, 5.991, 7.264], [-2.001, 10.0, 7.282], [-4.007, 5.998, 8.799], [-0.004, 5.966, 8.802], [-3.988, 2.022, 8.816], [-0.005, 1.993, 8.82], [-4.011, 9.989, 8.83], [0.026, 7.988, 10.065], [-3.982, 11.996, 10.128], [-3.976, 4.031, 10.142], [-4.045, 7.975, 10.131], [-0.017, 3.981, 10.152], [-1.984, 7.958, 11.334], [2.009, 7.99, 11.41], [-5.972, 4.053, 11.441], [1.953, 3.951, 11.478], [-2.003, 3.972, 11.509], [-1.854, 9.96, 12.858], [-1.895, 6.037, 13.003], [1.939, 5.999, 13.004], [-2.142, 1.928, 13.063], [-6.258, 5.985, 13.144], [-3.726, 11.541, 14.285], [-4.017, 6.5, 14.426], [-3.95, 8.873, 14.548], [-0.142, 9.286, 14.84], [0.046, 6.417, 14.9], [-0.277, 2.066, 15.048], [-1.122, 4.337, 16.294], [-5.541, 3.263, 16.14], [-3.799, 5.505, 16.591], [2.45, 6.083, 16.496], [-1.964, 7.757, 16.579], [1.834, 8.972, 16.736], [-6.496, 6.181, 17.133], [-3.162, 9.994, 17.924], [-3.178, 3.253, 18.049], [0.852, 4.665, 18.192], [-3.821, 5.522, 19.488], [0.236, 6.838, 19.654], [-7.725, 4.212, 19.38], [-2.313, 7.828, 19.49], [-2.302, 1.186, 19.633], [-6.354, 6.63, 19.986], [-4.818, 8.901, 20.082], [-0.915, 10.128, 20.062], [-0.973, 3.547, 20.169], [-5.689, 4.39, 21.419], [-1.761, 5.862, 21.464], [2.44, 7.202, 21.442], [-2.347, 7.926, 23.128], [-2.36, 1.329, 22.953], [-6.363, 6.694, 22.847], [-0.921, 10.272, 23.044], [-0.955, 3.733, 23.116], [-4.888, 9.016, 23.075], [-3.47, 11.378, 23.463], [-3.57, 4.687, 23.46], [0.544, 6.066, 23.386]]}, "structure_relaxed_in_r2scan": {"lattice_angstrom": [[4.002, 8.004, 0.0], [-8.004, 4.002, 0.0], [-0.903, -2.237, 38.918]], "species": ["Au", "Au", "Au", "Sn", "Sn", "Sn", "Au", "Au", "Sn", "Sn", "Sn", "Au", "In", "In", "In", "In", "In", "P", "P", "P", "P", "P", "Ga", "Ga", "Ga", "Ga", "Ga", "P", "P", "P", "P", "P", "In", "In", "In", "In", "In", "P", "P", "P", "P", "P", "Ga", "Ga", "Ga", "Ga", "Ga", "P", "P", "P", "P", "P", "In", "In", "In", "In", "In", "P", "P", "P", "P", "P", "Ga", "Ga", "Ga", "Ga", "Ga", "P", "P", "P", "P", "P", "In", "In", "In", "In", "In", "P", "P", "P", "P", "P", "Ga", "Ga", "Ga", "Ga", "Ga", "P", "P", "P", "P", "P", "In", "In", "In", "In", "In", "Au", "P", "Au", "Au", "Au", "Au", "Sn", "Sn", "Au", "Sn", "Sn", "Sn", "Sn", "Au", "Au", "Au", "Sn", "Sn", "Sn", "Au", "Au", "Au", "Sn", "Sn", "Sn", "Au", "Au", "Au", "Sn", "Sn", "Sn", "Au", "Au", "Au", "Sn", "Sn", "Sn"], "cartesian_positions_angstrom": [[0.831, 3.996, -14.073], [-3.413, 9.216, -13.958], [-3.182, 2.415, -13.872], [-4.199, 4.838, -13.096], [-4.193, 11.654, -13.052], [-0.046, 6.346, -12.971], [-6.688, 5.797, -12.442], [-2.652, 6.972, -12.38], [-1.202, 9.412, -12.229], [-1.188, 3.275, -12.123], [-5.223, 8.171, -11.984], [1.46, 8.27, -11.802], [2.017, 6.202, -10.005], [-2.017, 5.661, -10.055], [-1.962, 10.641, -9.772], [-6.053, 5.494, -9.837], [-2.017, 1.854, -9.683], [-0.018, 6.003, -8.444], [-3.982, 5.969, -8.404], [-4.011, 10.052, -8.37], [0.032, 1.997, -8.246], [-0.035, 10.037, -8.218], [-3.963, 4.044, -6.967], [-3.992, 8.009, -7.108], [-0.022, -0.012, -6.967], [0.036, 4.044, -7.038], [-0.045, 7.972, -7.036], [-5.996, 4.006, -5.697], [2.034, 4.007, -5.741], [1.96, 7.99, -5.711], [-1.955, 4.018, -5.704], [-2.03, 7.999, -5.731], [-2.001, 10.005, -4.164], [-6.003, 6.003, -4.164], [2.001, 6.003, -4.164], [-2.001, 2.001, -4.164], [-2.001, 6.003, -4.164], [0.0, 10.005, -2.616], [-4.002, 6.003, -2.616], [-4.002, 10.005, -2.616], [0.0, 2.001, -2.616], [0.0, 6.003, -2.616], [-4.002, 4.002, -1.308], [-4.002, 8.004, -1.308], [0.0, 0.0, -1.308], [0.0, 4.002, -1.308], [0.0, 8.004, -1.308], [-6.003, 4.002, 0.0], [2.001, 4.002, 0.0], [2.001, 8.004, 0.0], [-2.001, 4.002, 0.0], [-2.001, 8.004, 0.0], [-2.001, 10.005, 1.549], [-6.003, 6.003, 1.549], [2.001, 6.003, 1.549], [-2.001, 2.001, 1.549], [-2.001, 6.003, 1.549], [0.0, 10.005, 3.098], [-4.002, 6.003, 3.098], [-4.002, 10.005, 3.098], [0.0, 2.001, 3.098], [0.0, 6.003, 3.098], [-4.002, 4.002, 4.406], [-4.002, 8.004, 4.406], [0.0, 0.0, 4.406], [0.0, 4.002, 4.406], [0.0, 8.004, 4.406], [-6.006, 3.994, 5.716], [2.003, 3.995, 5.711], [2.0, 8.0, 5.716], [-2.0, 4.0, 5.709], [-1.999, 8.008, 5.714], [-2.001, 6.004, 7.255], [-1.995, 2.001, 7.262], [-6.014, 5.995, 7.264], [2.007, 5.992, 7.263], [-2.0, 10.0, 7.28], [-4.004, 6.005, 8.803], [-0.001, 5.969, 8.802], [-3.988, 2.015, 8.818], [-0.003, 1.992, 8.827], [-4.007, 9.989, 8.832], [0.024, 7.984, 10.07], [-3.978, 11.993, 10.135], [-3.982, 4.028, 10.13], [-4.038, 7.979, 10.137], [-0.015, 3.987, 10.153], [-1.978, 7.961, 11.343], [2.007, 7.988, 11.414], [-5.969, 4.044, 11.442], [1.96, 3.969, 11.48], [-2.011, 3.981, 11.497], [-1.861, 9.958, 12.89], [-1.923, 6.029, 13.007], [2.007, 6.007, 13.03], [-2.146, 1.942, 13.05], [-6.267, 5.988, 13.128], [-3.697, 11.493, 14.393], [-4.038, 6.457, 14.436], [-3.922, 8.82, 14.585], [-0.106, 9.278, 14.861], [0.043, 6.398, 14.865], [-0.258, 2.057, 15.014], [-1.152, 4.315, 16.282], [-5.496, 3.237, 16.187], [-3.813, 5.516, 16.62], [2.42, 6.122, 16.493], [-1.955, 7.76, 16.546], [1.879, 9.004, 16.763], [-6.531, 6.151, 17.14], [-3.183, 9.966, 17.901], [-3.152, 3.262, 18.087], [0.839, 4.659, 18.182], [-3.824, 5.486, 19.546], [0.239, 6.846, 19.627], [-7.758, 4.178, 19.383], [-2.33, 7.783, 19.412], [-2.34, 1.212, 19.705], [-6.365, 6.619, 19.972], [-4.839, 8.914, 20.019], [-0.967, 10.13, 20.032], [-0.964, 3.562, 20.182], [-5.76, 4.384, 21.415], [-1.697, 5.905, 21.437], [2.432, 7.214, 21.438], [-2.316, 7.941, 23.112], [-2.351, 1.364, 22.938], [-6.358, 6.688, 22.857], [-0.921, 10.292, 22.996], [-0.958, 3.782, 23.113], [-4.873, 9.005, 22.974], [-3.493, 11.385, 23.48], [-3.585, 4.726, 23.43], [0.568, 6.098, 23.38]]}}, {"contact_face": "(10-10)", "contact_strains_percent": [4.6, -6.0], "area_angstrom2": 96.1, "formula": "Au24Ga24In24P54Sn30", "electron_barrier_eV": 0.77, "hole_barrier_eV": 0.96, "interface_energy_J_per_m2": 0.67, "k_mesh": [4, 4, 1], "largest_force_eV_per_angstrom": 0.047, "relaxation_settled": true, "thickest_mixed_layer_angstrom": 0.0, "contact_atoms": 54, "contact_atoms_over_3.6_angstrom_from_the_semiconductors": 40, "structure_from_the_learned_potential": {"lattice_angstrom": [[4.002, 8.004, 0.0], [-8.004, 8.004, 0.0], [-4.596, 2.688, 38.191]], "species": ["Au", "Au", "Au", "Au", "Au", "Sn", "Au", "Au", "Sn", "Sn", "Sn", "Sn", "Sn", "Sn", "Sn", "Au", "P", "P", "P", "P", "P", "P", "In", "In", "In", "In", "In", "In", "P", "P", "P", "P", "P", "P", "Ga", "Ga", "Ga", "Ga", "Ga", "Ga", "P", "P", "P", "P", "P", "P", "In", "In", "In", "In", "In", "In", "P", "P", "P", "P", "P", "P", "Ga", "Ga", "Ga", "Ga", "Ga", "Ga", "P", "P", "P", "P", "P", "P", "In", "In", "In", "In", "In", "In", "P", "P", "P", "P", "P", "P", "Ga", "Ga", "Ga", "Ga", "Ga", "Ga", "P", "P", "P", "P", "P", "P", "In", "In", "In", "In", "In", "In", "P", "P", "P", "P", "P", "P", "Ga", "Ga", "Ga", "Ga", "Ga", "Ga", "P", "P", "P", "P", "P", "P", "Sn", "Sn", "Sn", "Sn", "Sn", "Sn", "Au", "Au", "Au", "Au", "Au", "Au", "Au", "Au", "Sn", "Sn", "Sn", "Sn", "Sn", "Sn", "Sn", "Sn", "Au", "Au", "Au", "Au", "Au", "Au", "Au", "Au", "Sn", "Sn", "Sn", "Sn", "Sn", "Sn", "Sn", "Sn"], "cartesian_positions_angstrom": [[-0.12, 12.08, -16.438], [-2.057, 8.49, -16.583], [-4.762, 12.282, -15.362], [-6.35, 8.058, -15.425], [0.257, 4.841, -15.618], [1.996, 9.311, -15.65], [-0.614, 9.834, -14.678], [-4.242, 6.29, -14.54], [-1.535, 6.688, -14.599], [2.049, 6.619, -14.371], [-0.07, 11.952, -13.161], [-4.056, 11.358, -12.965], [0.028, 3.426, -13.217], [-7.836, 8.449, -13.076], [-4.04, 8.393, -12.84], [0.103, 7.688, -12.715], [-1.998, 3.989, -11.588], [-2.036, 11.986, -11.466], [2.122, 8.081, -11.455], [-6.063, 11.966, -11.469], [-1.918, 8.035, -11.424], [-6.02, 8.06, -11.28], [-2.003, 5.991, -9.955], [-2.018, 2.055, -9.902], [2.05, 6.041, -9.952], [-1.969, 10.002, -9.847], [-2.033, 13.976, -9.858], [-6.035, 10.077, -9.76], [0.016, 5.997, -8.4], [-3.988, 5.978, -8.362], [0.021, 10.026, -8.314], [-4.02, 13.991, -8.311], [-0.054, 2.035, -8.289], [-3.982, 10.021, -8.305], [-3.991, 4.013, -7.009], [-3.995, 7.992, -7.034], [-3.993, 12.008, -6.991], [-0.013, 0.008, -7.017], [0.001, 4.038, -7.019], [0.003, 7.99, -7.053], [-1.989, 12.008, -5.707], [-6.001, 8.0, -5.73], [-6.004, 12.009, -5.712], [1.99, 7.998, -5.721], [-1.993, 4.012, -5.711], [-1.992, 7.997, -5.732], [-2.001, 10.005, -4.164], [-6.003, 6.003, -4.164], [-6.003, 10.005, -4.164], [2.001, 6.003, -4.164], [-2.001, 2.001, -4.164], [-2.001, 6.003, -4.164], [0.0, 10.005, -2.616], [-4.002, 6.003, -2.616], [-4.002, 10.005, -2.616], [-4.002, 14.007, -2.616], [0.0, 2.001, -2.616], [0.0, 6.003, -2.616], [-4.002, 4.002, -1.308], [-4.002, 8.004, -1.308], [-4.002, 12.006, -1.308], [0.0, 0.0, -1.308], [0.0, 4.002, -1.308], [0.0, 8.004, -1.308], [-2.001, 12.006, -0.0], [-6.003, 8.004, -0.0], [-6.003, 12.006, -0.0], [2.001, 8.004, -0.0], [-2.001, 4.002, -0.0], [-2.001, 8.004, -0.0], [-2.001, 10.005, 1.549], [-6.003, 6.003, 1.549], [-6.003, 10.005, 1.549], [2.001, 6.003, 1.549], [-2.001, 2.001, 1.549], [-2.001, 6.003, 1.549], [0.0, 10.005, 3.098], [-4.002, 6.003, 3.098], [-4.002, 10.005, 3.098], [-4.002, 14.007, 3.098], [0.0, 2.001, 3.098], [0.0, 6.003, 3.098], [-4.002, 4.002, 4.406], [-4.002, 8.004, 4.406], [-4.002, 12.006, 4.406], [0.0, 0.0, 4.406], [0.0, 4.002, 4.406], [0.0, 8.004, 4.406], [-1.998, 11.991, 5.718], [-6.004, 7.999, 5.722], [-6.009, 11.987, 5.714], [2.006, 8.013, 5.703], [-1.996, 3.997, 5.726], [-2.004, 8.006, 5.715], [1.995, 6.005, 7.218], [-2.007, 9.997, 7.273], [-1.98, 1.993, 7.268], [-6.029, 9.996, 7.276], [-1.994, 6.01, 7.257], [-1.999, 13.995, 7.253], [0.023, 6.029, 8.798], [0.013, 9.958, 8.818], [-4.019, 10.035, 8.83], [-4.024, 13.977, 8.779], [-3.997, 6.001, 8.812], [-0.008, 1.956, 8.872], [0.048, 4.038, 10.076], [-0.001, 11.966, 10.063], [-4.004, 8.03, 10.089], [-4.03, 15.898, 10.147], [0.08, 7.986, 10.173], [-4.072, 12.041, 10.149], [-1.982, 4.039, 11.352], [-5.991, 7.909, 11.431], [-1.995, 8.027, 11.405], [-2.0, 12.069, 11.381], [1.946, 4.05, 11.502], [2.045, 7.853, 11.574], [-2.454, 6.017, 12.956], [-1.524, 2.024, 12.875], [-5.388, 5.955, 13.05], [-6.454, 9.938, 12.943], [-2.037, 10.088, 12.97], [1.449, 5.901, 13.437], [0.138, 10.363, 14.422], [-4.807, 12.567, 15.26], [-1.334, 6.074, 15.375], [-6.604, 9.071, 15.626], [-4.162, 9.756, 14.505], [-2.131, 13.592, 15.584], [-1.387, 2.09, 15.618], [0.758, 7.865, 15.666], [-3.412, 4.445, 16.209], [-1.802, 9.033, 16.052], [-7.256, 11.712, 16.307], [-4.604, 15.234, 15.955], [-0.361, 6.255, 17.94], [1.905, 10.197, 18.252], [-3.441, 11.906, 17.603], [-4.489, 7.713, 16.832], [-0.233, 8.692, 19.424], [-2.474, 4.743, 19.214], [-2.971, 15.315, 18.259], [-5.657, 9.949, 18.354], [-2.818, 9.408, 18.626], [-5.098, 5.183, 18.395], [2.144, 7.39, 18.507], [0.258, 3.778, 19.066], [-2.549, 7.194, 20.366], [-0.516, 11.226, 20.44], [-5.301, 12.994, 19.711], [-7.939, 9.04, 20.197], [0.923, 8.13, 21.904], [-1.1, 4.426, 21.718], [-2.063, 14.389, 20.802], [-4.21, 9.982, 20.969]]}, "structure_relaxed_in_r2scan": {"lattice_angstrom": [[4.002, 8.004, 0.0], [-8.004, 8.004, 0.0], [-4.662, 2.742, 38.248]], "species": ["Au", "Au", "Au", "Au", "Au", "Sn", "Au", "Au", "Sn", "Sn", "Sn", "Sn", "Sn", "Sn", "Sn", "Au", "P", "P", "P", "P", "P", "P", "In", "In", "In", "In", "In", "In", "P", "P", "P", "P", "P", "P", "Ga", "Ga", "Ga", "Ga", "Ga", "Ga", "P", "P", "P", "P", "P", "P", "In", "In", "In", "In", "In", "In", "P", "P", "P", "P", "P", "P", "Ga", "Ga", "Ga", "Ga", "Ga", "Ga", "P", "P", "P", "P", "P", "P", "In", "In", "In", "In", "In", "In", "P", "P", "P", "P", "P", "P", "Ga", "Ga", "Ga", "Ga", "Ga", "Ga", "P", "P", "P", "P", "P", "P", "In", "In", "In", "In", "In", "In", "P", "P", "P", "P", "P", "P", "Ga", "Ga", "Ga", "Ga", "Ga", "Ga", "P", "P", "P", "P", "P", "P", "Sn", "Sn", "Sn", "Sn", "Sn", "Sn", "Au", "Au", "Au", "Au", "Au", "Au", "Au", "Au", "Sn", "Sn", "Sn", "Sn", "Sn", "Sn", "Sn", "Sn", "Au", "Au", "Au", "Au", "Au", "Au", "Au", "Au", "Sn", "Sn", "Sn", "Sn", "Sn", "Sn", "Sn", "Sn"], "cartesian_positions_angstrom": [[-0.079, 12.176, -16.46], [-2.028, 8.552, -16.568], [-4.732, 12.275, -15.406], [-6.359, 8.034, -15.426], [0.265, 4.729, -15.61], [1.895, 9.084, -15.888], [-0.499, 9.859, -14.682], [-4.235, 6.297, -14.529], [-1.494, 6.697, -14.633], [2.029, 6.574, -14.347], [-0.08, 11.971, -13.132], [-4.046, 11.349, -12.986], [0.008, 3.42, -13.174], [-7.855, 8.443, -13.061], [-4.026, 8.38, -12.841], [0.091, 7.687, -12.702], [-2.003, 3.992, -11.574], [-2.057, 11.996, -11.46], [2.102, 8.067, -11.438], [-6.055, 11.961, -11.482], [-1.926, 8.044, -11.406], [-6.018, 8.051, -11.292], [-2.0, 5.993, -9.954], [-2.029, 2.048, -9.902], [2.047, 6.028, -9.951], [-1.978, 10.014, -9.85], [-2.04, 13.979, -9.865], [-6.04, 10.069, -9.784], [0.015, 5.997, -8.392], [-3.993, 5.981, -8.363], [0.011, 10.026, -8.308], [-4.021, 13.99, -8.308], [-0.052, 2.03, -8.294], [-3.994, 10.022, -8.306], [-3.994, 4.015, -7.011], [-4.003, 7.994, -7.04], [-4.0, 12.004, -6.992], [-0.016, 0.006, -7.02], [-0.001, 4.03, -7.022], [-0.001, 7.989, -7.051], [-1.992, 12.01, -5.705], [-6.006, 8.001, -5.725], [-6.008, 12.01, -5.706], [1.987, 8.0, -5.716], [-1.996, 4.013, -5.708], [-2.0, 7.999, -5.728], [-2.001, 10.005, -4.164], [-6.003, 6.003, -4.164], [-6.003, 10.005, -4.164], [2.001, 6.003, -4.164], [-2.001, 2.001, -4.164], [-2.001, 6.003, -4.164], [0.0, 10.005, -2.616], [-4.002, 6.003, -2.616], [-4.002, 10.005, -2.616], [-4.002, 14.007, -2.616], [0.0, 2.001, -2.616], [0.0, 6.003, -2.616], [-4.002, 4.002, -1.308], [-4.002, 8.004, -1.308], [-4.002, 12.006, -1.308], [0.0, 0.0, -1.308], [0.0, 4.002, -1.308], [0.0, 8.004, -1.308], [-2.001, 12.006, 0.0], [-6.003, 8.004, 0.0], [-6.003, 12.006, 0.0], [2.001, 8.004, 0.0], [-2.001, 4.002, 0.0], [-2.001, 8.004, 0.0], [-2.001, 10.005, 1.549], [-6.003, 6.003, 1.549], [-6.003, 10.005, 1.549], [2.001, 6.003, 1.549], [-2.001, 2.001, 1.549], [-2.001, 6.003, 1.549], [0.0, 10.005, 3.098], [-4.002, 6.003, 3.098], [-4.002, 10.005, 3.098], [-4.002, 14.007, 3.098], [0.0, 2.001, 3.098], [0.0, 6.003, 3.098], [-4.002, 4.002, 4.406], [-4.002, 8.004, 4.406], [-4.002, 12.006, 4.406], [0.0, 0.0, 4.406], [0.0, 4.002, 4.406], [0.0, 8.004, 4.406], [-1.999, 11.999, 5.719], [-6.005, 8.006, 5.719], [-6.01, 11.991, 5.712], [2.003, 8.017, 5.701], [-1.998, 3.999, 5.724], [-2.007, 8.014, 5.711], [1.988, 6.009, 7.223], [-2.017, 10.003, 7.281], [-1.98, 1.994, 7.278], [-6.036, 9.999, 7.286], [-2.004, 6.016, 7.257], [-1.998, 14.004, 7.262], [0.011, 6.043, 8.788], [0.006, 9.965, 8.813], [-4.03, 10.052, 8.837], [-4.029, 13.988, 8.777], [-4.0, 6.018, 8.814], [-0.01, 1.965, 8.882], [0.029, 4.056, 10.078], [-0.011, 11.975, 10.064], [-4.01, 8.046, 10.104], [-4.046, 15.905, 10.161], [0.058, 7.993, 10.177], [-4.085, 12.06, 10.16], [-1.994, 4.044, 11.347], [-6.008, 7.928, 11.432], [-2.001, 8.045, 11.409], [-2.013, 12.082, 11.371], [1.923, 4.101, 11.504], [2.02, 7.885, 11.575], [-2.487, 6.02, 12.93], [-1.538, 2.045, 12.905], [-5.429, 5.962, 13.056], [-6.422, 9.971, 12.937], [-2.001, 10.114, 12.975], [1.455, 5.956, 13.475], [0.168, 10.385, 14.486], [-4.762, 12.584, 15.186], [-1.281, 6.122, 15.286], [-6.565, 9.055, 15.598], [-4.138, 9.754, 14.508], [-2.013, 13.403, 15.593], [-1.321, 2.112, 15.662], [0.779, 7.948, 15.833], [-3.344, 4.49, 16.27], [-1.826, 9.071, 16.062], [-7.159, 11.686, 16.383], [-4.543, 15.23, 15.899], [-0.361, 6.228, 17.879], [2.041, 10.128, 18.311], [-3.462, 11.773, 17.509], [-4.483, 7.692, 16.834], [-0.156, 8.633, 19.395], [-2.504, 4.72, 19.089], [-2.964, 15.312, 18.25], [-5.64, 9.985, 18.312], [-2.746, 9.345, 18.668], [-5.207, 5.098, 18.402], [2.186, 7.293, 18.41], [0.306, 3.848, 19.135], [-2.578, 7.125, 20.37], [-0.508, 11.178, 20.417], [-5.199, 13.026, 19.801], [-7.822, 9.071, 20.214], [0.878, 8.179, 21.934], [-1.215, 4.458, 21.696], [-2.094, 14.281, 20.83], [-4.379, 9.792, 20.895]]}}], "notes_on_the_results": {"notes": ["in cell 3 the two interfaces together are rich in the semiconductor's anions, as the search could choose among a face's endings and add atoms; a real contact with fewer to draw on could have another barrier", "in cell 3 part of the thin contact has sheared or left its crystal's sites, and the interface energy includes what that gained", "the search could add or remove atoms at the chemical potentials given, as if from a reservoir, and the interface energy includes what that gained; had the two crystals been their only source, with pure elements left over or the alloy's proportions shifted, the same cells would give 0.78 J/m², or less if those elements reacted in turn", "along (001) this ordered alloy is a stack of pure planes, and the search tried only three of each face's four endings, so which parent compound's layer meets the contact, and a surplus of up to a plane, may come from that limit or from only a slight preference"]}, "run_times": ["structure search with the learned potential PET-MAD, 3 runs (134 to 160 atoms): 410 to 531 s each on 16 vCPUs (Intel Xeon).", "r²SCAN relaxation of a contact's cell in our DFT code (160 atoms): 115 s on 32 vCPUs (Intel Xeon).", "r²SCAN single point of a contact's cell in our DFT code, 3 runs (134 to 160 atoms): 101 to 177 s each on 32 vCPUs (AMD EPYC, Intel Xeon).", "r²SCAN single point of the bulk semiconductor in our DFT code (4 atoms): 4 s on 16 vCPUs (AMD EPYC).", "r²SCAN single points of the bulk references in our DFT code, 7 runs (1 to 4 atoms): 4 to 11 s each on 8 vCPUs (AMD EPYC, Intel Xeon).", "r²SCAN relaxation of a contact's cell in our DFT code, 2 runs (134 to 156 atoms): 110 to 232 s each on 16 vCPUs (Intel Xeon)."]}